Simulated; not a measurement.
{"formula": "C12H16Cl4N2Pd", "space_group": "C2/m", "property": "relaxed structure and formation energy", "method": {"name": "r²SCAN+rVV10", "program": "dft", "known_error": "On molecular and organic crystals with hydrogen in our tests, none with a Hubbard U, it put 14 formation energies 0.1 eV per atom below their measured enthalpies, and made volumes 5% too small, on average. Its competing phases and elements may have used any of our builds. Put on one zero, their energies agreed within 0.13 meV per atom in nine of ten, but about one magnetic run in fifty ended in another state."}, "notes": ["The hull is built from a list of measured and predicted phases of these elements, in the same method. Most of those were relaxed by a learned potential and then loosely by DFT, which in a few left the potential's cell as it was.", "In our tests the cohesive energies of 22 transition metals missed by 0.4 eV per atom on average, and a compound carries its elements' errors in proportion.", "The formation energy leaves out zero-point energy, which matters with so much hydrogen, and in our tests those of compounds rich in N–H bonds lay 0.06 to 0.19 eV per atom below their measured enthalpies.", "The cohesive energy is relative to free atoms, and not to free molecules.", "An organic compound can lie far above the hull and still keep, since its bonds change only over high barriers.", "The groups are judged by their atoms' distances, and leave out bonds to metals.", "A label such as H1 counts that element's sites, in the structure's order.", "The formation energy is relative to N₂ molecules, H₂ molecules, fcc Pd (ferromagnetic in r²SCAN+rVV10, unlike the real metal; the moments lower that metal by about 10 meV per Pd atom), graphite and Cl₂ molecules.", "Our list of phases has no other structure of this formula, so none was compared.", "In a crystal of molecules, the gap in r²SCAN+rVV10 was typically 35 to 45% narrower than by G₀W₀ in our tests."], "structure": {"cell": {"a": 10.299, "b": 11.233, "c": 7.251, "beta": 110.69}, "sites": [["N", "4i", 0.2056, 0, 0.6504], ["H", "4i", 0.1494, 0, 0.5014], ["H", "4i", 0.3455, 0, 0.3321], ["H", "8j", 0.0119, 0.4202, 0.6867], ["H", "8j", 0.1506, 0.3084, 0.9849], ["H", "8j", 0.2095, 0.1834, 0.6532], ["Pd", "2a", 0, 0, 0], ["C", "4i", 0.353, 0, 0.0464], ["C", "4i", 0.425, 0, 0.2637], ["C", "8j", 0.1831, 0.3932, 0.0578], ["C", "8j", 0.2418, 0.1046, 0.7433], ["Cl", "8j", 0.0745, 0.145, 0.2427]], "relaxed_in": "r²SCAN+rVV10", "before_relaxation": {"source": "a measured one from the Crystallography Open Database", "space_group": "C2/m", "cell": {"a": 10.592, "b": 11.311, "c": 7.428, "beta": 112.81}, "sites": [["N", "4i", 0.2058, 0, 0.6455], ["H", "4i", 0.1579, 0, 0.5187], ["H", "4i", 0.359, 0, 0.319], ["H", "8j", 0.017, 0.436, 0.697], ["H", "8j", 0.159, 0.3219, 0.9975], ["H", "8j", 0.2152, 0.1756, 0.6682], ["Pd", "2a", 0, 0, 0], ["C", "4i", 0.3501, 0, 0.0397], ["C", "4i", 0.4235, 0, 0.2586], ["C", "8j", 0.1856, 0.3952, 0.0639], ["C", "8j", 0.241, 0.1035, 0.7386], ["Cl", "8j", 0.0733, 0.1437, 0.2395]]}}, "values": {"formation_energy_eV_per_atom": -0.242, "energy_above_hull_meV_per_atom": 138, "cohesive_energy_eV_per_atom": 4.5, "band_gap_eV": 2.13, "gap_is_direct": false, "least_direct_gap_eV": 2.14, "density_g_per_cm3": 1.85, "volume_Å3_per_atom": 11.21, "magnetic_order": "none", "covalent_groups_of_non_metals_per_formula_unit": {"C6H8N": 2}, "dimensions_of_bonding": 0, "is_polar": false, "nearest_neighbours_Å": {"N–H": 1.03, "H–C": 1.08, "C–C": 1.37, "Pd–Cl": 2.32}, "neighbours": {"N": "1 H at 1.03 Å and 2 C at 1.34 Å (C–N–C 122°)", "H1": "1 N at 1.03 Å, facing 2 Cl at 2.40 Å (N–H···Cl 137°)", "H2, H3, H4 and H5": "1 C at 1.08 to 1.10 Å", "Pd": "4 Cl at 2.32 Å [PdCl₄ square]", "C1": "3 C (2 at 1.40 and 1 at 1.49 Å)", "C2": "3 H (2 at 1.09 and 1 at 1.10 Å) and 1 C at 1.49 Å", "C3": "1 H at 1.08 Å and 2 C at 1.37 and 1.40 Å (C–C–C 120°)", "C4": "1 H at 1.08 Å, 1 N at 1.34 Å and 1 C at 1.37 Å (N–C–C 120°)", "Cl": "1 Pd at 2.32 Å"}, "lowest_mixture_of_other_formulas": [{"formula": "(NH4)2PdCl4", "space_group": "P422", "share_of_atoms": 0.429, "formation_energy_eV_per_atom": -0.715, "structure_is_from": "our own calculations"}, {"formula": "CH4", "space_group": "I-43m", "share_of_atoms": 0.286, "formation_energy_eV_per_atom": -0.258, "structure_is_from": "the Materials Project"}, {"formula": "C", "share_of_atoms": 0.286}], "energy_above_that_mixture_meV_per_atom": 138}, "measured": ["Measured at 173 K: a = 10.592 Å, b = 11.311 Å, c = 7.428 Å and β = 112.81° (Chemical Communications, 2005; COD 7100453). The relaxed volume is 4.3% smaller. In the measured cell, the relaxed fractional coordinates put every atom but H within 0.05 Å of its measured place, and every H within 0.21 Å. A measured place of H is often rough, above all where it was found with X-rays, which hardly see H and put it too near the atom that it is bonded to.", "Measured: volume 11.72 Å³/atom (173 K, diffraction)."], "notes_on_the_results": {"notes": ["DFT reaches this structure both by itself and after a learned potential has taken the relaxation's first steps. No distortion of lower symmetry was looked for, except any that an order of spins or orbitals brings, so the crystal may be unstable against one.", "The strongest bonds, judged by their lengths, form separate C₆H₈N and PdCl₄ groups, and the shortest contact between those is H–H at 2.38 Å. That joins two of one kind of part, and not parts of different kinds. Between atoms other than H it is C–C at 3.22 Å.", "No moments survive from a start with parallel spins.", "The band gap is indirect, from the zone-boundary point k = (0, 1, 0) to a point near k = (0.14, 0.6, −0.51). The least direct gap lies at the zone-boundary point k = (0.5, 0.5, −0.5). Here k is in the reciprocal axes of the conventional cell."]}, "run_times": {"relaxation_and_ground_state": ["The learned potential PET-MAD, first guess at the structure, which DFT may not use (35 atoms): 31 s on 4 vCPUs (AMD EPYC).", "r²SCAN+rVV10 single point, 2 runs (35 atoms, 3×3×3 k-mesh, spin-polarised): 8 s each on 16 vCPUs (AMD EPYC).", "r²SCAN+rVV10 relaxation, 4 runs (35 atoms): from 13 s (96 k-points, 2 steps) to 17 s (3×3×3 k-mesh, 12 steps) on 16 vCPUs (AMD EPYC), summing to 59 s.", "r²SCAN+rVV10 single point with band energies, 2 runs (35 atoms, 24 k-points): 8 s (bands at 20 k-points) and 13 s (bands at 67 k-points) on 16 vCPUs (AMD EPYC).", "Together these used 28 vCPU-minutes."]}}